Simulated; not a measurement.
{"formula": "LiGdF4", "space_group": "I4_1/a", "property": "the electronic and static permittivities, Born charges and optical vibrations at Γ", "method": {"name": "a repeat of the dielectric response, starting from the crystal as relaxed in r²SCAN", "program": "VASP 6.6.1", "the_first_calculation_was_run_in": "r²SCAN, with HSE06's ε∞", "as_run": ["Permittivity: no result. The ions' part of the permittivity wasn't repeated. VASP's forces in the displaced cells contradict one another, since two force constants that have to be equal differ by 1.2 eV/Å². The repeat of the vibrations gave nothing. VASP's forces in the displaced cells contradict one another, since two force constants that have to be equal differ by 1.2 eV/Å²."], "the_first_calculation_in_general": "Perturbation theory gives the electronic permittivity and, except in most magnets, the Born charges. Where it can't take the ground state's functional, another stands in. Harmonic vibrations give the ions' part. Against measurements, r²SCAN's electronic permittivity was typically 5% off (HSE06's 2%), at worst 31% high or 66% low, and the top frequency 3%. Across 120 crystals, r²SCAN's static permittivity was typically 4% off below 20, and 21% above. Our DFT code gives the electrons' response and force constants. A repeat uses VASP. Our own scripts take slopes where runs give only forces or Berry phases, impose symmetry and sum rules, find the modes, and apply Gonze and Lee's formulas."}, "structure": {"origin_choice": 2, "cell": {"a": 5.208, "c": 10.959}, "sites": [["Li", "4a", 0, 0.25, 0.125], ["Gd", "4b", 0, 0.25, 0.625], ["F", "16f", 0.1603, 0.0284, 0.7946]], "relaxed_in": "r²SCAN", "starting_structure": "a calculated one, made by putting other elements into a structure from the Materials Project or the Crystallography Open Database and relaxing it with the learned potential PET-OMat"}, "values": {}, "run_times": {"this_calculation": ["VASP, r²SCAN forces in one displaced cell for Γ phonons, 10 runs (12 atoms, 75 k-points, spin-polarised): 4.2 to 9.2 min each on 16 vCPUs, summing to 66 min."]}}